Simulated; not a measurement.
{"formula": "AgC4O2Br2", "space_group": "P2_1/c", "property": "relaxed structure and formation energy", "method": {"name": "r²SCAN+rVV10", "program": "dft", "known_error": "On layered crystals in our tests, it missed measured formation enthalpies by 0.08 eV per atom and volumes by 1.9% on average. Its competing phases and elements may have used any of our builds. Put on one zero, their energies agreed within 0.13 meV per atom in nine of ten, but about one magnetic run in fifty ended in another state."}, "notes": ["A learned potential took the relaxation's first steps, and DFT finished it. No distortion of lower symmetry was looked for, except any that an order of spins or orbitals brings, so the crystal may be unstable against one.", "The hull is built from a list of measured and predicted phases of these elements, in the same method. Most of those were relaxed by a learned potential and then loosely by DFT, which in a few left the potential's cell as it was.", "In our tests the cohesive energies of 22 transition metals missed by 0.4 eV per atom on average, and a compound carries its elements' errors in proportion.", "A label such as C1 counts that element's sites, in the structure's order.", "Our list of phases has no other structure of this formula, so none was compared.", "The relaxed crystal is itself among the listed phases, one from the Materials Project.", "r²SCAN+rVV10 puts Cu's and Ag's filled d levels too high, so such a compound's gap is typically 0.8 to 1.5 eV too narrow, and can close."], "values": {"formation_energy_eV_per_atom": -0.228, "energy_above_hull_meV_per_atom": 336, "cohesive_energy_eV_per_atom": 4.97, "band_gap_eV": 2.82, "gap_is_direct": false, "least_direct_gap_eV": 3.07, "density_g_per_cm3": 3.94, "volume_Å3_per_atom": 16.28, "magnetic_order": "none", "dimensions_of_bonding": 2, "is_polar": false, "nearest_neighbours_Å": {"C–O": 1.25, "C–C": 1.39, "C–Br": 1.88, "Ag–O": 2.2}, "neighbours": {"Ag": "3 O (1 at 2.20, 1 at 2.23 and 1 at 2.52 Å, the nearest two 157° apart) and 1 Ag at 2.84 Å [AgO₃, with angles of 84, 113 and 157°]", "C1": "2 O at 1.25 and 1.27 Å (127° apart) and 1 C at 1.51 Å", "C2 and C4": "2 C at 1.39 Å (120 to 121° apart) and 1 Br at 1.88 to 1.89 Å", "C3": "3 C (2 at 1.39 and 1 at 1.51 Å)", "O1": "1 C at 1.27 Å and 2 Ag at 2.23 and 2.52 Å", "O2": "1 C at 1.25 Å and 1 Ag at 2.20 Å (C–O–Ag 122°)", "Br1 and Br2": "1 C at 1.88 to 1.89 Å"}, "lowest_mixture_of_other_formulas": [{"formula": "CO2", "space_group": "Pa-3", "share_of_atoms": 0.333, "formation_energy_eV_per_atom": -1.384, "structure_is_from": "the Materials Project"}, {"formula": "C", "share_of_atoms": 0.333}, {"formula": "Ag3Br4", "space_group": "C2/m", "share_of_atoms": 0.259, "formation_energy_eV_per_atom": -0.397, "structure_is_by_analogy": true}, {"formula": "Br2", "share_of_atoms": 0.074}], "energy_above_that_mixture_meV_per_atom": 336}, "structure": {"cell": {"a": 9.758, "b": 5.659, "c": 12.52, "beta": 122.03}, "sites": [["Ag", "4e", 0.0778, 0.216, 0.5061], ["C", "4e", 0.2442, 0.7344, -0.0001], ["C", "4e", 0.3408, 0.0314, 0.905], ["C", "4e", 0.378, 0.6322, 0.4998], ["C", "4e", 0.4606, 0.1656, 0.9055], ["O", "4e", 0.1545, 0.6451, 0.5239], ["O", "4e", 0.234, 0.5186, 0.9763], ["Br", "4e", 0.1234, 0.0562, 0.7711], ["Br", "4e", 0.4049, 0.1066, 0.2792]], "relaxed_in": "r²SCAN+rVV10", "before_relaxation": {"source": "a calculated one from the Materials Cloud three-dimensional crystals database, as copied in the data set Massive Atomic Diversity", "space_group": "P2_1/c", "cell": {"a": 9.691, "b": 5.672, "c": 13.253, "beta": 120.73}, "sites": [["Ag", "4e", 0.0562, 0.2059, 0.4779], ["C", "4e", 0.2406, 0.7465, 0.0032], ["C", "4e", 0.3426, 0.0326, 0.9111], ["C", "4e", 0.3754, 0.6229, 0.5024], ["C", "4e", 0.4651, 0.1564, 0.9086], ["O", "4e", 0.153, 0.6336, 0.53], ["O", "4e", 0.2279, 0.5318, 0.9767], ["Br", "4e", 0.1276, 0.0686, 0.7887], ["Br", "4e", 0.4172, 0.1293, 0.2867]]}}, "notes_on_the_results": {"notes": ["Through its 3 O, Ag shares an edge with 1 Ag. That count leaves out C and Br.", "The strongest bonds, judged by their lengths, form layers, and the shortest contact between those is O–Br at 3.15 Å.", "The formation energy is relative to fcc Ag, graphite, O₂ molecules and solid Br₂.", "No moments survive from a start with parallel spins.", "The band gap is indirect, from the zone-boundary point k = (0, 0.5, 0) to Γ. The least direct gap lies at a point near k = (0.11, 0.38, −0.07). Here k is in the reciprocal axes of the conventional cell."]}, "run_times": {"relaxation_and_ground_state": ["The learned potential PET-MAD, first guess at the structure, which DFT may not use (36 atoms): 16 s on 4 vCPUs (AMD EPYC).", "r²SCAN+rVV10 single point (36 atoms, 18 k-points, spin-polarised): 10 s on 16 vCPUs (AMD EPYC).", "r²SCAN+rVV10 relaxation, 3 runs (36 atoms): from 8 s (16 k-points, 2 steps) to 26 s (18 k-points, 12 steps) on 16 vCPUs (AMD EPYC), summing to 48 s.", "r²SCAN+rVV10 single point with band energies, 3 runs (36 atoms, 16 k-points): from 12 s (bands at 26 k-points) to 16 s (bands at 55 k-points) on 16 vCPUs (AMD EPYC), summing to 43 s.", "Together these used 28 vCPU-minutes."]}}